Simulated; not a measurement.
{"formula": "NbVCAs", "space_group": "P6_3mc", "property": "Bader charges", "method": {"name": "r²SCAN, with Bader's analysis of the density", "program": "our DFT code", "known_error": "In our tests on over 100 crystals, our DFT code's and VASP's mean charges of an element differed by 0.01 e in the median, and by about 0.3 e at most, in perchlorates, where our DFT code's match a calculation with all the electrons."}, "notes": ["A Bader charge is not an oxidation state: in a salt it's usually smaller, and in an alloy it also counts how the atoms share the space.", "Our own script averages the atoms' charges, and gives any maximum of the density on a bond between two like atoms of a non-metal or metalloid to those atoms.", "Electrons between the atoms, as in an electride, count as an atom's unless the density has a maximum there."], "values": {"mean_charges_e": {"Nb": 1.48, "V": 1.35, "C": -1.81, "As": -1.02}, "mean_basin_volumes_Å3": {"Nb": 12.3, "V": 8.9, "C": 11.7, "As": 19.5}}, "structure": {"cell": {"a": 3.237, "c": 11.537}, "sites": [["Nb", "2b", "1/3", "2/3", 0], ["V", "2b", "1/3", "2/3", 0.3139], ["C", "2a", 0, 0, 0.3977], ["As", "2b", "1/3", "2/3", 0.6646]], "relaxed_in": "r²SCAN", "starting_structure": "a calculated one from the Open Quantum Materials Database"}, "ground_state": {"method": "r²SCAN", "program": "our DFT code", "energy_above_hull_meV_per_atom": 44, "magnetic_order": "none"}, "run_times": {"this_property": ["Our DFT code, r²SCAN single point with Bader charges (8 atoms, 1,125 k-points): 39 s on 4 vCPUs (AMD EPYC)."]}}